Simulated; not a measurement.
{"formula": "NdB6", "space_group": "Pm-3m", "property": "the elastic constants, and the bulk, shear and Young's moduli, in a hybrid", "method": {"name": "small strains in a hybrid, starting from the crystal as relaxed in HSEsol", "program": "dft", "run_in": "HSEsol", "as_run": ["The DFT code strained the relaxed crystal in HSEsol. Its stresses are corrected for a coarse k-mesh by runs of r²SCAN. r²SCAN has next to no gap there, so that correction is rough."], "in_general": "The crystal is strained slightly along each independent direction, in the hybrid that relaxed it and its own magnetic order. Each cell's atoms are relaxed on a coarse k-mesh, and r²SCAN's change of stress on a fine one corrects for that, except in a magnetic or correlated insulator, or where a strain nearly closes r²SCAN's gap. The moduli are Hill's means at 0 K. The DFT code relaxes the crystal and each strained cell's atoms, and gives the stresses. Our own scripts combine them and fit the constants.", "caveats": ["Those differ slightly, which adds to the error of any difference between the runs, and can by itself fail a check.", "Our PAW files hold the 4f electrons of Nd in the core, as those of a trivalent ion, so its 4f moments and levels are left out unless a method treats that shell by name."]}, "caution": "Some of these results are doubtful; see the notes after them.", "values": {"bulk_modulus_in_GPa": 187, "shear_modulus_in_GPa": 118, "Young's_modulus_in_GPa": 292}, "structure": {"cell": {"a": 4.102}, "sites": [["Nd", "1a", 0, 0, 0], ["B", "6f", 0.2001, 0.5, 0.5]], "relaxed_in": "HSEsol", "starting_structure": "a measured one from the Crystallography Open Database"}, "notes_on_the_results": {"notes": ["The DFT code strained the relaxed crystal in HSEsol. Its stresses are corrected for a coarse k-mesh by runs of r²SCAN. r²SCAN has next to no gap there, so that correction is rough.", "Elastic constants in GPa (atoms relaxed under strains of about 2%): C₁₁ = 501, C₁₂ = 30.3, C₄₄ = 70.9.", "A polycrystal, by Hill's mean: bulk modulus 187 GPa, shear modulus 118 GPa, Young's modulus 292 GPa, Poisson's ratio 0.24. The crystal is so anisotropic that the mean is only a rough guide, since Reuss's and Voigt's bounds put the shear modulus between 98.4 and 137 GPa.", "With 500 k-points on the coarse mesh in place of 256, the bulk and shear moduli are 187 and 118 GPa, and single strains' stiffnesses move by up to 1%.", "Held at the hybrid's lattice and not its own, and with its atoms relaxed, r²SCAN gives a bulk modulus of 195 GPa and a shear modulus of 124 GPa."], "on_the_method": {"caveats": ["With 500 k-points on the coarse mesh in place of 256, the bulk and shear moduli are 187 and 118 GPa, and single strains' stiffnesses move by up to 1%."]}}, "run_times": {"this_calculation": ["r²SCAN relaxation in a fixed cell for the elastic constants, 3 runs (7 atoms, 17×17×17 k-mesh): from 4 s (3 steps) to 46 s (5 steps) on 16 vCPUs, summing to 92 s.", "HSEsol relaxation in a fixed cell for the elastic constants, 2 runs (7 atoms, 256 k-points, 3 steps): 82 s to 1.9 min each on 16 vCPUs (Intel Xeon).", "r²SCAN single point for the elastic constants, 4 runs (7 atoms): from 5 s (256 k-points) to 6 s (500 k-points) on 4 vCPUs (AMD EPYC), summing to 22 s.", "r²SCAN single point for the elastic constants, 2 runs (7 atoms, 17×17×17 k-mesh): 5 s each on 16 vCPUs (AMD EPYC).", "HSEsol single point for the elastic constants, 2 runs (7 atoms, 500 k-points): 32 to 46 s each on 16 vCPUs (AMD EPYC).", "Together these used 1.7 vCPU-hours."]}}